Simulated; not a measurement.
{"formula": "In4As3P", "space_group": "P-43m", "property": "point defect", "of": {"defect": "C on P's site"}, "method": {"name": "HSE06 supercell at one k-point, with the atoms relaxed from where r²SCAN+rVV10 left them after a search in PBEsol, and corrected for its size, with r²SCAN+rVV10's changes of energy in a larger supercell of 96 atoms", "program": "VASP 6.6.1, with our DFT code for the band gap and the permittivities, and pydefect 0.10.1 for the correction", "known_error": "Only two deep acceptors' levels were checked, which were 0.06 and 0.13 eV deeper than measured; those tests had no larger supercell and no relaxation in the hybrid."}, "notes": ["Charges from +1 to −1 were calculated, in a supercell of 48 atoms whose images lie 10.4 Å apart. There, at one mean-value k-point, away from Γ, VASP relaxed eleven defect structures with PBEsol, and then, with r²SCAN+rVV10, the best at each charge that the defect held. A relaxation stops, often at its first step in the second functional, once it is predicted to gain under 4 meV more in the first or 8 meV in the second, and that gain is counted. One that runs out of steps may have up to 50 meV left. The size correction (after Kumagai and Oba) uses a static permittivity of 13.9, from our DFT code's perturbation theory with r²SCAN. That functional gives this crystal a direct gap of only 0.37 eV, so the permittivity is a rough one, from a coarse k-mesh that avoids the points of high symmetry.", "Only the nearest neighbours are listed, so longer bonds may be left out.", "A shallow level's depth isn't the hybrid's own, since the model takes its mass and permittivity from the study in r²SCAN."], "caution": "Some of these results are doubtful; see the notes after them.", "structure": {"cell": {"a": 6.032}, "sites": [["In", "4e", 0.246, 0.246, 0.246], ["As", "3c", 0, 0.5, 0.5], ["P", "1a", 0, 0, 0]], "relaxed_in": "r²SCAN+rVV10", "starting_structure": "an ordered model of a disordered alloy, made by putting other elements into a structure from the Materials Project or the Crystallography Open Database and relaxing it with the learned potential PET-OMat"}, "values": {"host_band_gap_eV": 0.65, "stable_charges": [0, -1], "transition_levels": [{"charges": "0/-1", "above_valence_band_eV": 0.03, "below_conduction_band_eV": 0.62, "kind": "shallow acceptor"}]}, "ground_state": {"method": "r²SCAN+rVV10", "program": "our DFT code", "energy_above_hull_meV_per_atom": 3, "magnetic_order": "none"}, "notes_on_the_results": {"notes": ["VASP then relaxed the perfect cell and three of the defect's structures in HSE06, on the same lattice but without dispersion forces. The perfect cell's atoms hardly moved. The valence-band top is the perfect cell's highest level, moved by r²SCAN's step from its k-point to the true top, and the gap of 0.7 eV is HSE06's by our DFT code.", "With r²SCAN+rVV10, VASP also relaxed the states that are stable or nearly so in a larger supercell, of 96 atoms whose images lie 14.8 Å apart, and corrected them likewise. That changed their energies by −0.01 eV at −1. HSE06 wasn't run in that cell, and its energies at those charges are given the same changes.", "As the Fermi level rises through the gap, the defect's charge goes from 0 to −1. (0/−1) is shallow: no deeper state of its hole was found, and a hydrogen-like model with a calculated band mass of 0.4 free-electron masses binds it by roughly 0.028 eV. No positive state was found to be stable in the gap.", "Counting from the valence-band top, the study from r²SCAN+rVV10's energies, in the same gap, has (0/−1) shallow, about 0.028 eV from the valence-band top by a hydrogen-like model.", "At a charge of −1, it has 4 In at 2.23 Å, where P had 4 In at 2.57 Å.", "In HSE06 some of the charge is in a band at a charge of 0, so that state is left out.", "The defect's own relaxation in HSE06 gained 0.02 eV at +1 and 0.00 eV at −1.", "At a charge of +1 at least one starting structure didn't settle, or rearranged the whole cell, and is left out.", "These further numbers aren't settled. A state at a charge of 0 isn't counted, since some of the charge is in a band. If it is counted, then by HSE06's own states, at +1, 0 and −1, (0/−1) lies 0.28 eV inside the valence band. The energy of so spread a hole depends on the cell. At its one k-point, the perfect crystal's highest filled level lies 0.58 eV below the valence-band top, and the hole gains up to 0.10 eV by exchange with itself.", "Another form of this crystal is 1 meV per atom lower, so this one may be unstable to a distortion that this supercell can't hold.", "The remaining notes are on the crystal's structure and ground state.", "In r²SCAN+rVV10, a gap as narrow as this crystal's is often half the real one, or less."]}, "run_times": {"this_property": ["Our DFT code, r²SCAN single point, 2 runs (8 atoms): 6 s (54 k-points) and 9 s (256 k-points) on 4 vCPUs (AMD EPYC).", "Our DFT code, r²SCAN single point with band energies, 4 runs (8 atoms, 5×5×5 k-mesh): from 6 s (bands at 2 k-points) to 11 s (bands at 4 k-points) on 4 vCPUs (AMD EPYC), summing to 37 s.", "Our DFT code, HSE06 single point with band energies (8 atoms, 5×5×5 k-mesh, bands at 2 k-points): 53 s on 16 vCPUs (AMD EPYC).", "Our DFT code, r²SCAN DFPT permittivity and Born charges with their ground state (8 atoms, 54 k-points): 2.2 min on 4 vCPUs (AMD EPYC).", "Our DFT code, r²SCAN DFPT Γ-point phonons with their ground state (8 atoms, 54 k-points): 11 min on 4 vCPUs (AMD EPYC).", "pydefect, finite-size charge corrections, 13 runs: 1 to 3 s each on 4 vCPUs, summing to 27 s.", "Its runs, timed or not, include those on the perfect crystal, and the semilocal search for the defect's structures."]}}